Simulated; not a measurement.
{"formula": "V2O5", "space_group": "C2/m", "property": "surface energy and band edges", "of": {"face": "(3 1 1)", "termination": "O, with V at 0.78 Å and O at 1.92 Å beneath it as cut"}, "method": {"name": "r²SCAN on a slab, with HSE06 for the band edges that are marked so", "program": "dft", "known_error": "In our tests on ten faces, ionisation energies were on average 0.4 eV off in HSE06 and 0.8 in r²SCAN, and up to 1.1 and 1.7 too low (MgO), and seven faces' affinities 0.3 and 0.4 eV off on average, and up to 0.9 and 1.2; the surface energy is untested."}, "notes": ["Layers, chains or molecules can stay where the learned potential left them, with forces under the limit, so the outer atoms' moves are unsure.", "The cut isn't flat, but goes round some atoms.", "The cut breaks 10.0 V–O (1.87 to 2.02 Å) bonds per nm², for the two new faces together.", "The slab is bare and stoichiometric. A learned potential (PET-OMat) chose its cut and starting positions, from which r²SCAN relaxed it, with its middle held. A reconstruction may have been missed.", "The remaining notes are on the crystal's structure and ground state.", "In our tests on thirteen oxides of pentavalent V, the gap in r²SCAN was from 13% narrower than the measured one to 30% wider, and more often wider."], "caution": "Some of these results are doubtful; see the notes after them.", "values": {"surface_energy_J_per_m2": 0.35, "ionisation_energy_eV": 8.61, "electron_affinity_eV": 6.57, "ionisation_energy_hse06_eV": 9.4, "electron_affinity_hse06_eV": 6.12, "gap_at_face_eV": 2.04, "tensile_surface_stress_averaged_over_directions_N_per_m": 0.3, "outer_atoms_move_out_from_slab_middle_A": {"O": 0.11}}, "measured": ["Measured on V2O5 (Pmmn): electron affinity 6.46 eV."], "structure": {"cell": {"a": 11.46, "b": 3.545, "c": 4.395, "beta": 90.1}, "sites": [["V", "4i", 0.1483, 0, 0.1108], ["O", "2a", 0, 0, 0], ["O", "4i", 0.1456, 0, 0.4688], ["O", "4i", 0.3186, 0, -0.0035]], "relaxed_in": "r²SCAN", "starting_structure": "a calculated one from the Open Quantum Materials Database", "slab": {"atoms": 56, "thickness_A": 17.9, "surface_cell": {"a": 5.65, "b": 7.44, "gamma": 108.1}}}, "ground_state": {"method": "r²SCAN", "program": "dft", "energy_above_hull_meV_per_atom": 13, "magnetic_order": "none"}, "notes_on_the_results": {"notes": ["Relaxing moves O atoms by up to 2.2 Å, so the values are of a face that has rearranged, and may no longer end as it was cut.", "The remaining notes are on the crystal's structure and ground state.", "The crystal lies 13 meV per atom above another structure of this formula, one from our own calculations in space group P4/n."]}, "run_times": {"this_property": ["The learned potential PET-OMat, first guess at the structure, which DFT may not use (7 atoms): 11 s on 4 vCPUs (AMD EPYC).", "The learned potential PET-OMat, screening and relaxations of candidate slabs, 2 runs (at most 128 atoms): 2.5 min (1 face) and 6.1 min (14 faces) on 16 vCPUs (AMD EPYC).", "r²SCAN relaxation in a fixed cell, 4 runs (cell with vacuum): from 13 s (28 atoms, 15 k-points, 5 steps) to 61 s (56 atoms, 9 k-points, 6 steps) on 16 vCPUs (Intel Xeon), summing to 2.6 min.", "r²SCAN single point, 4 runs (cell with vacuum): from 13 s (35 atoms, 12 k-points) to 33 s (56 atoms, 12 k-points) on 16 vCPUs, summing to 94 s.", "r²SCAN single point, 4 runs: from 9 s (7 atoms, 132 k-points) to 51 s (35 atoms, 6 k-points, cell with vacuum) on 4 vCPUs (Intel Xeon), summing to 1.9 min.", "r²SCAN single point with band energies, 2 runs (cell with vacuum): 70 s (42 atoms, 36 k-points, bands at 47 k-points) and 81 s (56 atoms, 12 k-points, bands at 29 k-points) on 16 vCPUs (Intel Xeon).", "r²SCAN single point with band energies, 2 runs (7 atoms, bands at 1 k-point): 7 s (120 k-points) and 10 s (72 k-points) on 4 vCPUs (Intel Xeon).", "HSE06 single point with band energies (7 atoms, 120 k-points, bands at 3 k-points): 11 s on 16 vCPUs (Intel Xeon).", "HSE06 single point, 2 runs (cell with vacuum): 29 s (35 atoms, 6 k-points) and 70 s (28 atoms, 16 k-points) on 16 vCPUs.", "Together these used 4.7 vCPU-hours.", "These runs were for 2 cuts of its faces together."]}}